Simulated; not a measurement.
{"material": "amorphous SiO₂/largely crystalline HfO₂ with an oxide layer of 50% Lu and 50% Sc", "family": "dipole layers between amorphous silica and largely crystalline hafnia", "design": {"dopant": "Sc", "codopant": "Lu", "share": 50}, "added_cations_1e14_per_cm2": {"Lu": 3.63, "Sc": 3.63}, "method": "Learned potentials made this structure. NEP89 quenched the two films, and PET-MAD relaxed them, and then, with every mass set to 25 u, melted the middle of the stack at 5000 K, held it at 3200 K for 4.5 ps, cooled it to 1400 K in 9 ps and then to 100 K, and relaxed it. r²SCAN at 500 eV (PAW, Γ point, dipole correction) then relaxed it for up to 12 steps, towards 0.12 eV/Å. Atoms tagged 0 stayed where the potentials put them, and those tagged 2 moved as one body. The undoped stacks' and crystalline oxides' values were calculated beforehand in the DFT code, with the same PAW files. A threshold shift is the vacuum step of a blank, which is the same stack with a layer of HfO₂, less this stack's.", "check_against_measurements": "This method missed its check: for six elements, differences between mean shifts were 0.32 V off, where 0.25 was allowed and predicting no change gives 0.44. That supports a large change's direction, and not its size. The other quantities are unchecked. No measured shift was compared for Lu. Measured with Sc alone, in other stacks: −0.05 V for a whole film of its oxide, with fixed charge taken out (Adachi et al., ECS Transactions 11(4), 157, 2007).", "limits": "There is no silicon channel, gate metal or fixed charge, and the layer was put at the interface by hand. The potentials have no explicit long-range electrostatics. PET-MAD's energies favour large dipoles more than r²SCAN's do, so it probably exaggerates differences between layers. The slab's free faces can set its gap. The melt's height is fixed by an assumed volume for each oxide, which the added thickness mostly repeats.", "note": "This is one small glass. Its step scatters from glass to glass by 0.6 to 1.2 V, depending on the layer, so only the mean of many is a prediction. A state's shares are as the DFT code divides it among the atoms, and another division would give other shares.", "zero_of_the_shifts": "The blank only adds HfO₂ to HfO₂, which should shift nothing, yet its vacuum step lies 0.26 ± 0.05 V from that of the stack with no layer, for an unknown cause. So the zero of these shifts is unsure by about that much, and those from the blank were mostly more negative than the measured ones. This layer's mean shift is negative from the blank and positive from the stack with no layer, so the calculation doesn't show which way it moves a threshold.", "threshold_shift_of_all_cells_V": {"mean": -0.151, "standard_error": 0.079, "cells": 128, "mean_from_the_stack_with_no_layer": 0.113}, "r2SCAN": {"vacuum_step_hafnia_less_silica_eV": -1.514, "slab_gap_eV": 3.727, "highest_filled_state_shares": {"O": 0.9, "Si": 0.02, "Hf": 0.0, "Lu": 0.06, "Sc": 0.01}, "lowest_empty_state_shares": {"O": 0.37, "Si": 0.0, "Hf": 0.61, "Lu": 0.0, "Sc": 0.02}, "threshold_shift_V": 0.516, "largest_force_left_eV_per_angstrom": 0.107, "dopants": {"Lu": {"effective_coordination_number": 5.52, "oxygen_bond_angstrom": 2.228, "share_of_its_oxygens_on_Si": 0.46, "share_of_its_oxygens_on_Hf": 0.75}, "Sc": {"effective_coordination_number": 4.96, "oxygen_bond_angstrom": 2.07, "share_of_its_oxygens_on_Si": 0.47, "share_of_its_oxygens_on_Hf": 0.53}}, "Si_O_Si_bridges": 38, "oxygens_on_one_Si": 20, "O_O_bonds": 0}, "structure_from_the_learned_potentials": {"cell_angstrom": [10.5, 10.5, 29.0], "elements": "O O Si Si Si Si O Si O O O Si O O O O O O O O Si Si Si Si O O O O O O O Si O O O O O O Si O Si O O O Si Si Si Si O O Si Si Si O O O Si O O O O O O Si Si Si O O O O O O Hf O O O Hf O Hf O O Hf Hf O Hf O O O O Hf O Hf Hf O O O O O O O O O O O O O O O O Hf O O Hf Hf O Hf O O O O Hf Hf Hf O Hf Hf Hf Hf O O O O O O Hf O O O O Hf Hf O O Hf Lu O O Sc O Sc O O O Lu O Lu O Lu O O Sc Sc O O", "tags": "01000011111001110101001001000010001001101101101111101111101100010011000011211122222122212221112211222121211111121222211212121221121122211211212111111111111111111111", "positions_angstrom": [[1.488, 1.186, 6.975], [3.654, 1.343, 10.072], [5.208, 3.607, 6.319], [2.001, 6.512, 8.54], [0.108, 1.765, 7.67], [2.524, 10.424, 6.749], [0.768, 1.446, 11.706], [7.348, 7.174, 16.32], [5.204, 9.016, 12.591], [3.589, 0.184, 17.597], [7.059, 9.87, 10.873], [10.142, 4.735, 7.97], [2.964, 9.984, 8.268], [6.382, 7.38, 10.895], [0.964, 8.79, 11.864], [8.051, 5.306, 11.381], [0.076, 7.246, 5.176], [1.573, 0.253, 14.999], [6.92, 10.474, 6.188], [2.741, 4.375, 11.62], [5.449, 0.636, 6.522], [6.545, 5.991, 6.461], [4.315, 4.681, 11.684], [3.738, 6.014, 6.184], [5.057, 3.62, 7.936], [6.775, 3.724, 9.78], [7.717, 6.801, 5.705], [5.443, 2.107, 5.842], [2.614, 6.814, 5.352], [1.752, 9.341, 5.817], [4.663, 9.341, 10.024], [5.653, 4.68, 8.999], [9.348, 0.839, 7.16], [1.266, 7.563, 7.544], [3.901, 9.235, 14.628], [9.539, 5.99, 7.149], [3.376, 6.123, 7.769], [0.609, 6.19, 12.125], [5.67, 2.552, 13.367], [9.103, 8.836, 6.29], [3.714, 1.838, 17.486], [0.332, 1.92, 9.239], [10.342, 3.314, 7.189], [7.975, 7.129, 13.003], [4.309, 10.188, 13.348], [9.23, 7.217, 6.105], [5.781, 8.88, 11.06], [7.918, 7.0, 11.426], [4.714, 5.168, 10.194], [9.175, 4.464, 9.206], [10.111, 1.521, 10.6], [4.172, 0.146, 9.147], [1.611, 7.334, 11.612], [7.133, 2.921, 12.738], [8.834, 7.952, 10.456], [2.122, 7.115, 10.037], [8.228, 4.003, 10.387], [7.96, 9.428, 8.385], [6.641, 6.653, 17.778], [3.889, 7.432, 16.538], [6.523, 4.466, 5.893], [3.907, 4.44, 5.756], [3.986, 0.092, 6.002], [8.344, 9.447, 9.972], [1.427, 7.761, 5.927], [8.323, 10.082, 6.958], [4.755, 3.12, 12.112], [2.947, 7.25, 12.629], [5.176, 6.732, 5.994], [1.083, 5.178, 8.58], [6.45, 5.825, 8.111], [5.37, 0.556, 8.141], [3.904, 4.076, 19.715], [10.18, 7.947, 19.175], [7.468, 4.238, 22.002], [3.102, 5.74, 14.819], [7.447, 1.359, 19.631], [9.218, 5.346, 20.061], [7.469, 8.019, 23.381], [0.474, 6.772, 21.8], [3.969, 4.244, 22.012], [5.719, 5.355, 22.285], [3.967, 8.022, 23.387], [5.458, 5.474, 19.95], [5.719, 0.111, 22.294], [0.469, 4.243, 22.011], [9.218, 1.473, 23.774], [6.724, 3.214, 19.603], [2.218, 1.478, 23.781], [3.968, 2.774, 23.405], [5.719, 1.475, 23.771], [0.639, 6.256, 19.616], [4.258, 7.152, 14.133], [2.063, 10.33, 20.139], [2.219, 9.17, 23.818], [2.219, 3.923, 23.824], [9.733, 0.564, 13.912], [8.754, 6.328, 16.095], [9.215, 3.918, 23.823], [0.472, 9.497, 22.001], [3.961, 1.525, 21.818], [8.014, 4.122, 17.533], [2.217, 6.728, 23.765], [0.22, 5.652, 17.723], [7.467, 1.52, 21.816], [6.265, 6.828, 15.131], [3.01, 0.215, 12.576], [1.164, 7.581, 15.99], [2.441, 2.744, 13.654], [1.298, 2.255, 15.143], [5.256, 0.992, 13.576], [3.957, 6.773, 21.801], [6.898, 2.755, 16.305], [0.471, 8.02, 23.386], [5.721, 9.166, 23.813], [2.219, 0.116, 22.299], [7.469, 9.493, 21.995], [1.116, 4.499, 15.677], [0.185, 9.796, 17.38], [3.967, 9.498, 22.002], [3.946, 10.416, 19.608], [0.468, 2.773, 23.406], [2.207, 5.956, 16.662], [9.22, 6.723, 23.753], [7.425, 5.019, 19.222], [9.219, 5.354, 22.285], [2.218, 5.36, 22.29], [4.525, 6.935, 18.379], [3.638, 2.166, 19.114], [5.722, 3.92, 23.824], [8.098, 8.645, 16.486], [5.834, 0.355, 20.139], [5.717, 6.726, 23.752], [0.47, 1.525, 21.819], [7.469, 2.771, 23.402], [2.199, 4.933, 20.2], [9.146, 0.327, 20.088], [9.217, 9.164, 23.811], [5.636, 3.437, 14.716], [9.677, 4.416, 16.259], [9.22, 0.11, 22.294], [4.554, 8.627, 19.251], [7.467, 6.767, 21.798], [8.839, 2.326, 13.654], [2.414, 9.331, 16.283], [7.73, 1.257, 17.655], [5.18, 2.259, 17.08], [10.019, 7.788, 17.113], [3.751, 4.955, 17.947], [2.814, 2.13, 11.69], [5.072, 5.623, 12.811], [10.424, 3.461, 13.765], [9.029, 2.693, 11.095], [7.085, 5.324, 13.654], [8.164, 3.979, 14.954], [1.59, 4.858, 13.382], [2.498, 2.448, 16.705], [9.01, 0.269, 16.176], [9.946, 2.354, 16.204], [7.565, 1.412, 15.036], [0.228, 9.847, 19.435], [0.979, 10.317, 12.981], [2.31, 7.014, 18.583], [9.421, 0.092, 10.342]]}, "structure_after_r2SCAN": {"cell_angstrom": [10.5, 10.5, 29.0], "elements": "O O Si Si Si Si O Si O O O Si O O O O O O O O Si Si Si Si O O O O O O O Si O O O O O O Si O Si O O O Si Si Si Si O O Si Si Si O O O Si O O O O O O Si Si Si O O O O O O Hf O O O Hf O Hf O O Hf Hf O Hf O O O O Hf O Hf Hf O O O O O O O O O O O O O O O O Hf O O Hf Hf O Hf O O O O Hf Hf Hf O Hf Hf Hf Hf O O O O O O Hf O O O O Hf Hf O O Hf Lu O O Sc O Sc O O O Lu O Lu O Lu O O Sc Sc O O", "tags": "01000011111001110101001001000010001001101101101111101111101100010011000011211122222122212221112211222121211111121222211212121221121122211211212111111111111111111111", "positions_angstrom": [[1.488, 1.186, 6.975], [3.652, 1.341, 10.066], [5.208, 3.607, 6.319], [2.001, 6.512, 8.54], [0.108, 1.765, 7.67], [2.524, 10.424, 6.749], [0.691, 1.422, 11.694], [7.116, 7.109, 16.292], [5.115, 8.991, 12.56], [3.329, 0.102, 17.518], [7.022, 9.836, 10.881], [10.142, 4.735, 7.97], [2.964, 9.984, 8.268], [6.346, 7.35, 10.897], [0.802, 8.731, 11.813], [8.018, 5.297, 11.39], [0.076, 7.246, 5.176], [1.421, 0.181, 14.908], [6.92, 10.474, 6.188], [2.632, 4.351, 11.563], [5.449, 0.636, 6.522], [6.545, 5.991, 6.461], [4.203, 4.66, 11.64], [3.738, 6.014, 6.184], [5.057, 3.62, 7.936], [6.759, 3.726, 9.776], [7.717, 6.801, 5.705], [5.443, 2.107, 5.842], [2.614, 6.814, 5.352], [1.752, 9.341, 5.817], [4.649, 9.325, 9.999], [5.653, 4.68, 8.999], [9.348, 0.839, 7.16], [1.266, 7.563, 7.544], [3.757, 9.184, 14.58], [9.539, 5.99, 7.149], [3.376, 6.123, 7.769], [0.494, 6.129, 12.014], [5.52, 2.516, 13.309], [9.103, 8.836, 6.29], [3.472, 1.752, 17.399], [0.305, 1.91, 9.243], [10.342, 3.314, 7.189], [7.91, 7.128, 13.015], [4.17, 10.131, 13.297], [9.23, 7.217, 6.105], [5.739, 8.849, 11.053], [7.886, 6.992, 11.435], [4.674, 5.15, 10.172], [9.171, 4.47, 9.21], [10.047, 1.512, 10.582], [4.172, 0.146, 9.147], [1.503, 7.299, 11.568], [6.979, 2.87, 12.667], [8.792, 7.934, 10.453], [2.11, 7.115, 10.031], [8.208, 4.012, 10.375], [7.96, 9.428, 8.385], [6.389, 6.56, 17.718], [3.666, 7.36, 16.457], [6.523, 4.466, 5.893], [3.907, 4.44, 5.756], [3.986, 0.092, 6.002], [8.306, 9.429, 9.972], [1.427, 7.761, 5.927], [8.323, 10.082, 6.958], [4.623, 3.097, 12.062], [2.798, 7.25, 12.615], [5.176, 6.732, 5.994], [1.083, 5.178, 8.58], [6.45, 5.825, 8.111], [5.37, 0.556, 8.141], [3.611, 4.002, 19.622], [9.954, 7.894, 19.071], [7.154, 4.175, 21.9], [2.882, 5.669, 14.747], [7.145, 1.28, 19.534], [8.932, 5.284, 19.962], [7.155, 7.956, 23.279], [0.16, 6.71, 21.697], [3.655, 4.181, 21.909], [5.405, 5.292, 22.183], [3.653, 7.959, 23.285], [5.154, 5.398, 19.862], [5.405, 0.048, 22.192], [0.155, 4.18, 21.909], [8.904, 1.41, 23.672], [6.426, 3.137, 19.496], [1.904, 1.415, 23.679], [3.654, 2.711, 23.303], [5.405, 1.412, 23.669], [0.364, 6.186, 19.525], [4.075, 7.09, 14.128], [1.77, 10.274, 20.048], [1.905, 9.108, 23.716], [1.904, 3.86, 23.722], [9.57, 0.495, 13.875], [8.506, 6.252, 16.052], [8.901, 3.856, 23.721], [0.157, 9.434, 21.899], [3.647, 1.462, 21.716], [7.786, 4.043, 17.491], [1.903, 6.665, 23.662], [-0.012, 5.585, 17.641], [7.153, 1.458, 21.714], [6.068, 6.775, 15.075], [2.873, 0.139, 12.51], [0.945, 7.51, 15.923], [2.315, 2.69, 13.619], [1.101, 2.182, 15.049], [5.082, 0.963, 13.532], [3.643, 6.71, 21.699], [6.676, 2.682, 16.238], [0.156, 7.958, 23.284], [5.407, 9.103, 23.711], [1.905, 0.053, 22.197], [7.155, 9.43, 21.893], [0.883, 4.422, 15.602], [-0.058, 9.734, 17.279], [3.653, 9.435, 21.899], [3.658, 10.34, 19.531], [0.154, 2.71, 23.304], [1.974, 5.866, 16.579], [8.906, 6.66, 23.651], [7.138, 4.947, 19.149], [8.905, 5.291, 22.183], [1.904, 5.298, 22.188], [4.252, 6.865, 18.315], [3.405, 2.094, 19.019], [5.408, 3.857, 23.722], [7.84, 8.58, 16.47], [5.541, 0.284, 20.041], [5.403, 6.663, 23.65], [0.156, 1.462, 21.716], [7.154, 2.708, 23.3], [1.896, 4.845, 20.103], [8.835, 0.245, 20.004], [8.903, 9.101, 23.709], [5.472, 3.411, 14.651], [9.455, 4.322, 16.242], [8.906, 0.047, 22.192], [4.281, 8.563, 19.16], [7.153, 6.704, 21.695], [8.664, 2.259, 13.593], [2.205, 9.248, 16.2], [7.49, 1.178, 17.567], [4.932, 2.149, 16.951], [9.794, 7.722, 17.021], [3.465, 4.881, 17.863], [2.723, 2.079, 11.65], [4.935, 5.598, 12.782], [10.271, 3.358, 13.654], [8.956, 2.672, 11.068], [6.963, 5.312, 13.614], [8.005, 3.906, 14.886], [1.414, 4.778, 13.308], [2.234, 2.37, 16.657], [8.774, 0.185, 16.084], [9.734, 2.282, 16.128], [7.361, 1.363, 14.957], [-0.056, 9.811, 19.334], [0.826, 10.262, 12.925], [2.067, 6.948, 18.51], [9.363, 0.085, 10.359]]}, "run_times": ["melt and quench of 2 cells with the learned potential PET-MAD, 64 runs (164 atoms): 2,068 to 5,318 s each on 4 vCPUs (AMD EPYC, Intel Xeon).", "r²SCAN relaxation, 128 runs (164 atoms): 130 to 958 s each on 16 vCPUs (AMD EPYC, Intel Xeon).", "HSE06 single point, 4 runs (164 atoms): 495 to 709 s each on 16 vCPUs (AMD EPYC)."]}